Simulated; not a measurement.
{"film": "amorphous In–Ga oxide (In:Ga = 1:5)", "defect": "one added H", "method": "Plane-wave PAW DFT in VASP 6.6.1, with the potentials In_d, Ga_d_GW, Zn, O and H, at 450 eV, in a periodic amorphous cell of about 72 metal atoms, made self-consistent at the one k-point (¼, ¼, ¼). Each run begins with a rough one in PBEsol, which in a charged cell gives a BRMIX warning, as it starts from neutral atoms. Every run is a single point at a structure that r²SCAN relaxed in our DFT code, in a cell that a learned potential had quenched. A defect's structure is a minimum from a search about one site. It needn't be the lowest there, nor its charge the stable one. The cell has one defect for about 100 O, and a uniform background cancels any charge. Its O are matched to the perfect film's by the least movement, which also names any vacant site, and a distance from the defect is from the nearest of that site and its H. r²SCAN and LAK are meta-GGAs, and HSE06 is a screened hybrid. A shift is a core electron's binding energy, as XPS sees it, less its element's mean in the perfect cell. An initial-state shift has no hole, and is that of the depth of r²SCAN's 1s level, for the metals too. A shift with the hole comes from the cost in total energy of taking an electron from one atom's O 1s, In 3d, Ga 2p or Zn 2p shell and out of the cell, while the valence electrons relax, without spin, and the atoms and the other core electrons are held. That cost less the 1s level's depth is set against its mean over eight O, or two atoms of that metal, drawn at random from the perfect cell, and the difference is added to the initial-state shift. A defect's cell is aligned with the perfect one on the levels of the half of the atoms that lie furthest from the defect. The atoms described are any hydroxyl's O, the nearest metal to any H on metal and, where electrons are trapped, the nearby metal or pair of metals whose spheres gain most s electrons in r²SCAN. Beside an H, those must also match the metals that hold the electrons in our DFT code. If that leaves no O or no metal, the most changed one is added, which is that within 4 Å whose 1s level the defect moves most, up or down. In, Ga and Zn count as bonded to O within 2.65, 2.35 and 2.5 Å, and to H within 2.45, 2.2 and 2.25, and H to O within 1.3.", "film's_making": "The film is modelled by 8 cubic, periodic and stoichiometric cells of 180 atoms, with no surface and no hydrogen of their own. A learned potential cooled each from a melt, at 10 K/ps from 1,900 to 700 K, at no pressure. r²SCAN relaxed the cells to zero pressure, though a cube keeps a shear stress of about 1 GPa, and aged them: it put a vacancy (neutral, and +2) or a proton at each O, or a hydride beside each metal atom, relaxed, undid that and relaxed again, and kept any form that was over 0.04 eV lower with no O–O or metal–metal bond. A wider search can still find lower ones. A sputtered or ALD film isn't made so, and its structure may differ.", "known_errors": "An initial-state shift can have the wrong sign beside a defect: in our first 450 or so defects, r²SCAN's hole added 0.4 to 1.0 eV at a hydroxyl, and took 0.3 to 1.0 eV from a metal with trapped electrons, 0.2 ± 0.1 from a hydride's metal and 0.1 ± 0.2 from an O beside a vacancy. Beside a charged defect that was alone, with no free carriers, the shifts would be roughly 0.2 eV higher for each positive charge and lower for each negative one, which can be 100% of them, and that isn't added. The few drawn atoms leave the zero of the shifts with a hole unsure by about 0.04 eV, or 8% of a shift of 0.5 eV. In five defects' cells, a cutoff of 600 eV or four k-points moved r²SCAN's shifts by at most 0.01 eV, or 2% of their mean size. Between gases, such shifts were within about 5% of those of PySCF with all electrons, though each metal had only two or three gases. No larger cell was tried, and no second code has repeated a film.", "lab_check": "Against hydroxyls' measured O 1s shifts in eight crystalline hydroxides and oxyhydroxides, r²SCAN's were 14% (0.16 eV) off on average, mostly too small, which passes our bar of 25%. LAK's and HSE06's were 12% off. In amorphous InGaZnO₄, ZnGa₂O₄ and ZnAl₂O₄, seven separations of O 1s from a metal's line, less the same in that metal's own oxide, were 92% (0.23 eV) off in r²SCAN, which misses that bar, though the sources themselves scatter by 0.1 to 0.3 eV. The shifts of metal–metal bonds in GaSe and InSe had the right sign and were 33% too small, but are too few for a test. No shift at a vacancy or a hydride was checked.", "series": "XPS shifts: added H atoms in amorphous In–Ga oxide (In:Ga = 1:5)", "cell": {"name": "cell 8, site 99", "atoms_with_no_defect": "In12 Ga60 O108", "side_Å": 12.98, "film's_density_g/cm³": 5.5}, "charge": "+1", "hydrogen_is": "a hydroxyl", "atoms_within_4_Å_of_the_defect_or_described_below,_by_their_numbers_in_this_cell,_xyz_in_Å": "H 180: 0.00 0.00 0.00; O 121: -0.63 -0.16 0.73; O 137: 1.36 -0.39 -1.20; Ga 41: -2.39 -0.27 -0.23; O 99: -1.58 0.27 -1.85; Ga 58: 0.73 -2.11 -1.39; Ga 38: 0.14 -1.99 1.82; O 177: -0.38 -2.68 0.02; In 7: -0.29 1.14 2.51; In 10: 2.83 -0.09 0.39; O 94: 1.80 1.47 1.81; O 141: 2.07 -1.71 1.44; Ga 68: 1.86 1.11 -2.27; O 89: -2.90 1.38 0.42; O 98: 2.61 1.80 -0.68; O 130: 0.34 -0.75 3.15; O 179: -0.21 -2.05 -2.92; Ga 26: -0.88 -0.34 -3.51; O 112: -3.30 -1.30 1.06; Ga 37: 2.12 2.98 0.66; O 95: -0.96 3.10 2.14; O 101: -1.73 3.35 -1.02; O 79: -2.19 0.46 3.30; O 72: 0.92 2.62 -2.87", "atoms": [{"line": "O 1s of atom 121", "is": "a hydroxyl's O", "neighbours_(and_how_many_O_each_metal_has)": "Ga at 2.00 Å (5 O), In at 2.23 Å (6 O), Ga at 2.26 Å (6 O); H at 0.981 Å", "from_the_defect_Å": 0.98, "in_the_perfect_film": "Ga at 1.86 Å (4 O), Ga at 1.94 Å (6 O), In at 2.13 Å (6 O)", "moved_from_there_Å": 0.18, "initial-state_shift_in_r²SCAN_eV": 0.73, "of_which_the_change_from_the_perfect_film_eV": 1.29, "shift_with_the_hole_eV": {"r²SCAN": 1.16, "LAK": 1.28, "HSE06": 1.16}}, {"line": "Ga 2p of atom 38", "is": "the most changed metal within 4 Å", "neighbours": "O at 1.83, 1.97, 1.99, 2.00, 2.08 and 2.26 Å; nearest metal Ga at 2.83 Å", "from_the_defect_Å": 2.69, "in_the_perfect_film": "O at 1.86, 1.94, 1.97, 2.01, 2.03 and 2.29 Å; nearest metal Ga at 2.91 Å", "moved_from_there_Å": 0.19, "initial-state_shift_in_r²SCAN_eV": -0.01, "of_which_the_change_from_the_perfect_film_eV": 0.26, "shift_with_the_hole_eV": {"r²SCAN": -0.08, "LAK": -0.03, "HSE06": -0.08}}], "other_atoms_within_4_Å": {"columns": "the atom (and its neighbours), its distance from the defect in Å, its initial-state shift in r²SCAN, and the change in that from the perfect film, in eV", "rows": ["O 137 (InGa2) 1.86 0.34 0.03", "Ga 41 (5 O, was 4 O) 2.41 -0.05 0.17", "O 99 (InGa2) 2.45 -0.12 -0.04", "Ga 58 (4 O) 2.63 0.20 -0.02", "O 177 (Ga3) 2.71 0.32 0.01", "In 7 (6 O) 2.78 -0.11 0.18", "In 10 (6 O, was 5 O) 2.86 -0.03 -0.22", "O 94 (In2Ga2) 2.95 0.53 -0.11", "O 141 (In3Ga) 3.05 -0.04 -0.15", "Ga 68 (5 O) 3.14 0.21 0.00", "O 89 (Ga3) 3.24 -0.39 -0.23", "O 98 (InGa2) 3.25 -0.09 -0.04", "O 130 (In2Ga) 3.26 -1.14 0.15", "O 179 (Ga3) 3.58 0.21 -0.03", "Ga 26 (5 O) 3.63 0.11 0.00", "O 112 (Ga3) 3.70 0.01 0.14", "Ga 37 (4 O) 3.72 0.16 -0.09", "O 95 (InGa2) 3.89 0.08 -0.04", "O 101 (InGa2) 3.91 -0.28 -0.11", "O 79 (InGa2) 3.99 -0.33 0.03", "O 72 (InGa2) 3.99 0.38 0.01"]}, "initial-state_shifts_in_r²SCAN_of_the_cell's_107_O_other_than_a_hydroxyl's": {"mean_change_from_the_perfect_film_of_the_14_within_4_Å_eV": -0.03, "greatest_eV": {"here": 0.87, "at_the_same_sites_in_the_perfect_film": 0.89}, "number_over_+0.8_eV": {"here": 1, "at_the_same_sites_in_the_perfect_film": 1}}, "rough_addition_to_the_shifts_beside_the_defect_if_it_were_alone,_with_no_background_or_free_carriers,_as_a_point_charge_in_the_film's_calculated_static_permittivity_eV": 0.22, "mean_seconds_for_one_hole_on_16_vCPUs,_with_the_last_two_starting_from_r²SCAN's_orbitals": {"the start in PBEsol": 281, "r²SCAN": 468, "LAK": 470, "HSE06": 2945}, "run_times": ["r²SCAN ground state, with core levels and field gradients, in VASP, 2 runs (180 to 181 atoms): 735 to 1,000 s each on 16 vCPUs (AMD EPYC, Intel Xeon).", "single points with a core hole in r²SCAN, then LAK, then HSE06, in VASP, 2 runs (181 atoms): 3,542 to 4,790 s each on 16 vCPUs (AMD EPYC, Intel Xeon).", "LAK ground state, with core levels and field gradients, in VASP (181 atoms): 952 s on 16 vCPUs (AMD EPYC).", "HSE06 ground state, with core levels and field gradients, in VASP (181 atoms): 3,423 s on 16 vCPUs (AMD EPYC)."]}